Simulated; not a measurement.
{"formula": "Sr2Au4GeSi3", "space_group": "P-4m2", "property": "Mössbauer parameters", "of": {"nucleus": "197Au"}, "method": {"name": "r²SCAN", "program": "dft", "known_error": "Those of linear gold(I) were 11 to 38% too small, and those of square-planar gold(III) up to 1.9 mm/s off, most of all where the measured one is near zero."}, "notes": ["Spin–orbit coupling is left out, which can move the gradients at and beside Au. In our tests it moved some heavy elements' by next to nothing, and Bi's in Bi₂Se₃ by over half.", "The line was fitted to shifts from −1.47 to +2.45 mm/s, so one outside that range may be further off."], "caution": "Some of these results are doubtful; see the notes after them.", "values": {"sites": {"Au1": {"isomer_shift_mm_per_s": null, "quadrupole_splitting_mm_per_s": -0.75, "Vzz_1e21_V_per_m2": -7.07, "asymmetry": 0, "Vzz_axis": "along c"}, "Au2": {"isomer_shift_mm_per_s": null, "quadrupole_splitting_mm_per_s": -0.75, "Vzz_1e21_V_per_m2": -7.09, "asymmetry": 0, "Vzz_axis": "along c"}, "Au3": {"isomer_shift_mm_per_s": null, "quadrupole_splitting_mm_per_s": -0.86, "Vzz_1e21_V_per_m2": -7.65, "asymmetry": 0.61, "Vzz_axis": "along c (towards a neighbouring Si)"}}}, "structure": {"cell": {"a": 4.422, "c": 10.414}, "sites": [["Sr", "2g", 0, 0.5, 0.2481], ["Au", "1a", 0, 0, 0], ["Au", "1b", 0.5, 0.5, 0], ["Au", "2g", 0, 0.5, 0.6337], ["Ge", "1c", 0.5, 0.5, 0.5], ["Si", "1d", 0, 0, 0.5], ["Si", "2g", 0, 0.5, 0.8713]], "relaxed_in": "r²SCAN", "starting_structure": "a calculated one from the Alexandria database"}, "ground_state": {"method": "r²SCAN", "program": "dft", "energy_above_hull_meV_per_atom": 36, "magnetic_order": "none"}, "notes_on_the_results": {"notes": ["The parameters are for atoms at rest. Velocities are for the γ ray of 77.3 keV. The splitting has the sign of eQVzz, for the ground level's tabulated quadrupole moment Q of +547 mb (Stone, IAEA, INDC(NDS)-0833, 2021). A site's number counts its element's sites in the structure's order.", "At Au1 the isomer shift comes out as +2.78 mm/s.", "At Au2 the isomer shift comes out as +2.79 mm/s.", "At Au3 the isomer shift comes out as +4.05 mm/s.", "At Au3, a coarser mesh of k-points changes the quadrupole splitting by 0.04 mm/s.", "By Löwdin's projections in the DFT code, Au1's d orbitals hold 9.58 electrons, and dxy + dx²−y² − (dxz + dyz)/2 − dz² is +0.01, with z along the axis of Vzz; Au2's d orbitals hold 9.57 electrons, and dxy + dx²−y² − (dxz + dyz)/2 − dz² is +0.01, with z along the axis of Vzz; Au3's d orbitals hold 9.51 electrons, and dxy + dx²−y² − (dxz + dyz)/2 − dz² is +0.01, with z along the axis of Vzz. These counts move charge from anions to cations, so they compare only between sites with like neighbours, and to about 0.03 electron. A positive imbalance makes Vzz more positive, but uneven p orbitals, which aren't counted, often outweigh it.", "The isomer shift is against a source in Pt, from the density at the nucleus by a straight line that is fitted to the measured shifts of 12 sites. It misses those by nearly a fifth of their range, so the shift isn't given as a value."]}, "run_times": {"this_property": ["r²SCAN single point with electric field gradients (10 atoms, 1,960 k-points): 2.5 min on 4 vCPUs (Intel Xeon).", "r²SCAN single point with electric field gradients on a coarser k-mesh as a check (10 atoms, 968 k-points): 80 s on 4 vCPUs (Intel Xeon).", "r²SCAN single point (10 atoms, 432 k-points): 39 s on 4 vCPUs (AMD EPYC).", "Together these used 18 vCPU-minutes."]}}